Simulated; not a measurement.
{"formula": "K4(H3PO4)(HSO4)2(SO4)", "space_group": "P1", "property": "orbital make-up of the electronic states", "method": {"name": "r²SCAN, with Löwdin's projections of the states", "program": "our DFT code", "known_error": "In our tests on 61 crystals, our DFT code and VASP agreed within 0.05 eV on a centre and 1 point on a share nine times in ten, but another choice of orbitals often changes a share by 10 to 60% of itself, and typically moves a centre by 0.1 eV, or by 0.3 for an early metal's d and 0.7 for a metal's p."}, "notes": ["Our DFT code projects the states on free atoms' orbitals, made orthogonal by Löwdin's method, and our own script averages over energy, so counts and shares are approximate.", "A shell's centre is the mean energy of the middle 80% of its filled states, over all its element's atoms, and its marks are the means around their 10% and 90% points. Its count includes its share of the bonds, so a formally empty shell has one too.", "Energies are from the valence-band top, and states are counted down to −12 eV, or −17 for K 3p. A shell may have gaps between its marks, so its centre is a mean and needn't be a level. Weight in a distant band can pull a mark far out, and the centre too.", "The shares of the highest filled and the lowest empty state are means over any states that are degenerate with them. Those within 0.3 eV can differ, since a flatter band nearby can outweigh that state.", "The remaining notes are on the crystal's structure and ground state.", "The gap in r²SCAN is typically 20 to 30% too narrow, by our tests."], "caution": "Some of these results are doubtful; see the notes after them.", "values": {"filled_shells": {"K 3p": {"electrons_per_atom": 6.0, "centre_eV": -10.77, "lower_mark_eV": -11.0, "upper_mark_eV": -10.5}, "H 1s": {"electrons_per_atom": 0.4, "centre_eV": -8.22, "lower_mark_eV": -10.3, "upper_mark_eV": -4.1}, "P 3p": {"electrons_per_atom": 1.1, "centre_eV": -6.02, "lower_mark_eV": -8.8, "upper_mark_eV": -2.9}, "S 3p": {"electrons_per_atom": 1.3, "centre_eV": -5.8, "lower_mark_eV": -8.3, "upper_mark_eV": -3.6}, "O 2p": {"electrons_per_atom": 4.9, "centre_eV": -2.87, "lower_mark_eV": -7.2, "upper_mark_eV": -0.3}}, "shares_within_0.3_eV_of_the_valence_band_top_percent": {"O 2p": 99, "the rest": 1}, "shares_within_0.3_eV_of_the_conduction_band_bottom_percent": {"H 1s": 6, "O 2p": 3, "the rest": 91}, "shares_of_the_highest_filled_state_percent": {"O 2p": 99, "the rest": 1}, "shares_of_the_lowest_empty_state_percent": {"H 1s": 5, "O 2p": 2, "the rest": 92}}, "structure": {"cell": {"a": 7.181, "b": 7.519, "c": 7.595, "alpha": 70.97, "beta": 88.08, "gamma": 86.21}, "sites": [["K", "1a", 0, 0, 0], ["K", "1a", 0.0646, 0.4779, 0.4498], ["K", "1a", 0.3642, 0.5411, 0.8853], ["K", "1a", 0.6977, 0.9163, 0.5622], ["H", "1a", 0.2779, 0.156, 0.2572], ["H", "1a", 0.4003, 0.716, 0.1423], ["H", "1a", 0.5431, 0.2034, 0.7495], ["H", "1a", 0.6539, 0.7961, 0.2648], ["H", "1a", 0.7729, 0.3199, 0.198], ["P", "1a", 0.4907, 0.0093, 0.0323], ["S", "1a", 0.1596, 0.9533, 0.5003], ["S", "1a", 0.5641, 0.4569, 0.4256], ["S", "1a", 0.897, 0.5168, 0.9532], ["O", "1a", 0.0128, 0.587, 0.0682], ["O", "1a", 0.0021, 0.4734, 0.8035], ["O", "1a", 0.0523, -0.0111, 0.6528], ["O", "1a", 0.0474, 0.8799, 0.3847], ["O", "1a", 0.2131, 0.1572, 0.3771], ["O", "1a", 0.3332, 0.8402, 0.5579], ["O", "1a", 0.3659, 0.1635, 0.063], ["O", "1a", 0.376, 0.839, 0.0347], ["O", "1a", 0.422, 0.5221, 0.2771], ["O", "1a", 0.4675, 0.3894, 0.6086], ["O", "1a", 0.594, 0.0786, 0.8397], ["O", "1a", 0.6501, 0.9333, 0.1764], ["O", "1a", 0.6803, 0.6161, 0.4177], ["O", "1a", 0.6872, 0.3016, 0.3997], ["O", "1a", 0.7271, 0.6358, 0.893], ["O", "1a", 0.8342, 0.3157, 0.0782]], "relaxed_in": "r²SCAN", "starting_structure": "a calculated one from the Materials Project"}, "ground_state": {"method": "r²SCAN", "program": "our DFT code", "energy_above_hull_meV_per_atom": 0, "magnetic_order": "none"}, "notes_on_the_results": {"notes": ["What a shell has below the lowest energy that is counted, as in the 2s bands of N, O and F, is left out, so its count can be short. That limit may run through a band here, so the marks and centres of H 1s may depend on it.", "The highest energy at which K 3p holds most of the states is −10.59 eV, and the next band begins 0.20 eV above that.", "The rest of the states lies in shells that aren't named, such as most elements' outer s, or in no orbital, as between the atoms. At the conduction-band bottom it is so large that the named shells are a poor description. Most metals' empty p shells aren't projected on, so their neighbours' counts and shares take in part of that weight."]}, "run_times": {"this_property": ["Our DFT code, r²SCAN single point with density of states (29 atoms, 4×4×4 k-mesh, 8×8×8 k-mesh for the density of states): 3.0 min on 16 vCPUs (Intel Xeon)."]}}